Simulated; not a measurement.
{"formula": "Ba5Mg4Ag4", "space_group": "I4/m", "property": "optical response and colour of a metal", "method": {"name": "r²SCAN", "program": "dft", "known_error": "In our tests on 21 metals, its reflectance near 633 nm missed the measured one by 4 percentage points in the median, but by 19 to 28 in copper, TiN and AuAl₂, and in an earlier test by 38 in VN."}, "notes": ["The spectrum is that of independent particles, without local fields or spin–orbit coupling. The free electrons' damping isn't calculated, but taken as 0.1 eV. The transitions between bands are smeared by 0.1 eV, and their lifetimes, which would smooth peaks and dips, are left out.", "A reflectance is a flat surface's at normal incidence, and the colour is that of its mirror reflection in daylight. They and ε are means over polarisations. The film is free-standing and has that mean ε, and the sunlight is AM1.5G. The sphere is far smaller than the wavelength, and a value for a range is a mean over photon energy. The dip is the lowest clear local minimum from 390 to 750 nm, and its place is only rough.", "r²SCAN puts the filled d bands of Ag too high, so any transitions from them begin too low, in a true metal by some tenths of an eV.", "The lowest plasmon is taken as the first energy at which ε₁ rises through zero with an ε₂ under 2, or under 5 if that zero is sharp. The strongest peak of energy loss can lie far higher."], "structure": {"cell": {"a": 13.175, "c": 4.893}, "sites": [["Ba", "2a", 0, 0, 0], ["Ba", "8h", 0.2932, 0.3676, 0], ["Mg", "8h", 0.0976, 0.5666, 0], ["Ag", "8h", 0.051, 0.2771, 0]], "relaxed_in": "r²SCAN", "starting_structure": "a calculated one from the Alexandria database"}, "values": {"unscreened_plasma_energy_of_free_electrons_eV": 2.71, "least_unscreened_plasma_energy_over_polarisations_eV": 2.26, "polarisation_of_plasmon_and_onset": "along c", "lowest_plasmon_eV": 7.89, "interband_onset_eV": null, "reflectance_percent": {"450 nm": 57, "550 nm": 64, "633 nm": 65, "650 nm": 64}, "permittivity_at_633_nm": {"ε1": -8.9, "ε2": 13}, "dip_in_reflectance": {"wavelength_nm": 420, "reflectance_percent": 54}, "interband_ε2": {"0.5 eV": 69, "0.75 eV": 55, "1 eV": 36, "1.25 eV": 24, "1.5 eV": 18, "2 eV": 13, "3 eV": 6.5, "5 eV": 2.9}, "plasmonic_quality_−ε1/ε2_at_633_nm": 0.67, "colour_CIELAB": {"L*": 84, "a*": -2, "b*": 5, "C*": 5}, "sunlight_absorbed_by_an_opaque_piece_percent": 34, "daylight_through_a_10_nm_film_percent": 36, "width_of_hyperbolic_range_eV": 0.0, "absorption_of_a_small_sphere_in_water_um2_per_um3": {"400 to 700 nm": 30, "700 to 1350 nm": 5.7}, "mean_interband_ε2_from_800_to_2500_nm": 38}, "ground_state": {"method": "r²SCAN", "program": "dft", "energy_above_hull_meV_per_atom": 34, "magnetic_order": "none"}, "notes_on_the_results": {"notes": ["The free electrons' plasma energy is 2.71 eV (2.3 across c and 3.4 along c). The plasmon is given for light polarised along c, where the crystal conducts best. With the transitions between bands, the lowest plasmon lies at 7.89 eV, where that polarisation's ε₁ rises through zero and ε₂, with the free electrons' part, is 0.79. By axis, the lowest plasmons are: 7.99 eV across c and 7.89 eV along c.", "For light polarised along c, the ε₂ of the transitions between bands is already over 1 at 0.3 eV, the lowest energy that is looked at, so no onset is given. A clear window, in which it stays under 1 just above the plasmon, is looked for only where the plasmon lies under 5 eV.", "At 633 nm, depending on the polarisation, it reflects 63% across c and 68% along c, a contrast of 5 points.", "Between 0.5 and 5 eV, a small sphere of it in water absorbs with its most prominent peak at 3.78 eV, where its cross-section for each volume is 139 μm² per μm³ and ε is −3.2 + 2.7i for the polarisation that absorbs most. The sphere's plasmon needs ε₁ near −3.5 and a small ε₂.", "From 7.90 eV to 8 eV, the highest that is looked at, ε₁ is negative for one polarisation and positive for another. But to count as hyperbolic it has to be larger in size than ε₂ in both, and no such range is 0.05 eV wide. Within that stretch it comes nearest at 7.92 eV, where ε is −0.02 + 0.75i across c and 0.02 + 0.79i along c."]}, "run_times": {"this_property": ["r²SCAN single point with independent-particle optics (13 atoms, 160 k-points, 80-point k-mesh for the optics, 224 bands, k·p interpolation between the k-points): 1.9 min on 4 vCPUs (AMD EPYC)."]}}